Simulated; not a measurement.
{"formula": "Co5ZnAl4", "space_group": "P4/mmm", "property": "magnetic ground state among collinear orders", "method": {"name": "r²SCAN", "program": "dft", "known_error": "On metals of V to Ni other than oxides and halides in our tests, it told rightly whether a magnet has a net moment or is an antiferromagnet in 82 of 96, made strong magnets' net moments 14% too large on average, and gave moments to 13 of 22 that have no magnetic order. Its competing phases and elements may have used any of our builds. Put on one zero, their energies agreed within 0.13 meV per atom in nine of ten, but about one magnetic run in fifty ended in another state."}, "notes": ["The moments are spins alone, and a site's is that within a sphere whose radius is about 0.4 of its atom's shortest bond.", "A label such as Co1 counts that element's sites, in the structure's order.", "r²SCAN puts the magnetic metals Cr, Fe and Co too low in energy beside many of their compounds, so one that has been made can seem unstable, most of all where that element is among its competing phases.", "Plain r²SCAN's moments in the antiferromagnetic metals that we tested were about right where the measured ones are large, but 1 to 2 μB too high where those are about 2 μB or less. Plain r²SCAN also gives moments, small or large, to many metals that have no magnetic order."], "caution": "Some of these results are doubtful; see the notes after them.", "values": {"magnetic_order": "antiferromagnetic", "kind_of_order_is_decided_in_this_method": true, "net_moment_μB_per_formula_unit": 0.0, "site_moments_μB": {"Co1": [0.59, -0.59], "Co2": [0.57, -0.57], "Co3": [0.87, -0.87]}, "list_of_orders": [{"order": "spins opposed in none of the Co2–Co3 pairs at 2.80 Å, none of the Co1–Co2 pairs at 2.81 Å, all of the Co1–Co1 pairs at 2.83 Å and all of the Co2–Co2 pairs at 2.83 Å (0.3 to 0.6 μB on Co)", "energy_meV_per_magnetic_atom": -3.5}, {"order": "spins opposed in all of the Co1–Co2 pairs at 2.81 Å, half of the Co1–Co1 pairs at 2.83 Å and half of the Co2–Co2 pairs at 2.83 Å (0.4 μB on only 3/5 of the Co)", "energy_meV_per_magnetic_atom": -1.9}, {"order": "spins opposed in none of the Co2–Co3 pairs at 2.80 Å, none of the Co1–Co2 pairs at 2.81 Å, half of the Co1–Co1 pairs at 2.83 Å and half of the Co2–Co2 pairs at 2.83 Å (0.3 μB on Co)", "energy_meV_per_magnetic_atom": -0.8}, {"order": "parallel spins (0.3 μB on only 3/5 of the Co)", "energy_meV_per_magnetic_atom": 0}]}, "structure": {"cell": {"a": 2.849, "c": 14.083}, "sites": [["Co", "1a", 0, 0, 0], ["Co", "2g", 0, 0, 0.1989], ["Co", "2g", 0, 0, 0.3976], ["Zn", "1d", 0.5, 0.5, 0.5], ["Al", "2h", 0.5, 0.5, 0.1001], ["Al", "2h", 0.5, 0.5, 0.3008]], "relaxed_in": "r²SCAN", "starting_structure": "a calculated one from the Alexandria database"}, "ground_state": {"method": "r²SCAN", "program": "dft", "energy_above_hull_meV_per_atom": 32}, "notes_on_the_results": {"notes": ["By their coarse meshes of k-points, the list's energies can be several meV off.", "Spins are opposed in all of the Co2–Co3 pairs at 2.80 Å and in all of the Co1–Co2 pairs at 2.80 Å. DFT often gives a metal weak moments that the real one lacks, so this one's may not be real.", "This is the lowest state found from 14 collinear starts. The list's distances and energies, per Co, are from rougher runs with fewer k-points, on the structure relaxed from parallel spins. The order that ends lowest has all of Co2–Co3 at 2.80 Å, all of Co1–Co2 at 2.81 Å, half of Co1–Co1 at 2.83 Å and half of Co2–Co2 at 2.83 Å opposed. With the two compared states relaxed and with the full k-points, this state lies 7.1 meV per Co below parallel spins. The order that is lowest in the list ends 1.1 meV per Co above this one. The list leaves out further states, from −0.5 up.", "In its magnetic order, a distortion strains the crystal by up to 1.3%, which is averaged out in the structure that is given."]}}